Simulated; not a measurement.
{"formula": "LaMnFeP2", "space_group": "I-4m2", "property": "orbital make-up of the electronic states", "method": {"name": "r²SCAN, with Löwdin's projections of the states", "program": "our DFT code", "known_error": "In our tests on 61 crystals, our DFT code and VASP agreed within 0.05 eV on a centre and 1 point on a share nine times in ten, but another choice of orbitals often changes a share by 10 to 60% of itself, and typically moves a centre by 0.1 eV, or by 0.3 for an early metal's d and 0.7 for a metal's p."}, "notes": ["Our DFT code projects the states on free atoms' orbitals, made orthogonal by Löwdin's method, and our own script averages over energy, so counts and shares are approximate.", "A shell's centre is the mean energy of the middle 80% of its filled states, over all its element's atoms, and its marks are the means around their 10% and 90% points. Its count includes its share of the bonds, so a formally empty shell has one too.", "Energies are from the Fermi level, and states are counted down to −12 eV, or −17 for La 5d and P 3p. A shell may have gaps between its marks, so its centre is a mean and needn't be a level. Weight in a distant band can pull a mark far out, and the centre too.", "Densities of states are of both spins, and are converged to about 5%, except beside narrow peaks and in dips. Those at the Fermi level are averaged over about 0.1 eV, so beside a steep edge they take in its tail.", "The rest of the states lies in shells that aren't named, such as most elements' outer s, or in no orbital, as between the atoms. Most metals' empty p shells aren't projected on, so their neighbours' counts and shares take in part of that weight.", "The d shell of La is wide enough to take in part of the neighbours' states, so its weight in the filled states and at the Fermi level can be too high.", "The f shell of La is empty in the free atom, so its count is mixed in from other states, and its weight in the filled states and at the Fermi level depends much on the projection.", "The remaining notes are on the crystal's structure and ground state.", "r²SCAN puts the magnetic metals Cr, Fe and Co too low in energy beside many of their compounds, so one that has been made can seem unstable, most of all where that element is among its competing phases.", "r²SCAN can give a metal moments that are too large, or that the real one lacks, and can choose the wrong order."], "caution": "The crystal's structure or ground state is in some doubt; see the notes after the results.", "values": {"filled_shells": {"La 5d": {"electrons_per_atom": 2.2, "centre_eV": null, "lower_mark_eV": null, "upper_mark_eV": -0.4}, "La 4f": {"electrons_per_atom": 0.2, "centre_eV": -2.01, "lower_mark_eV": -5.6, "upper_mark_eV": -0.3}, "Mn 3d": {"electrons_per_atom": 5.8, "centre_eV": -2.69, "lower_mark_eV": -4.9, "upper_mark_eV": -0.7}, "Fe 3d": {"electrons_per_atom": 6.8, "centre_eV": -2.63, "lower_mark_eV": -4.8, "upper_mark_eV": -0.5}, "P 3p": {"electrons_per_atom": 3.9, "centre_eV": -3.92, "lower_mark_eV": -5.7, "upper_mark_eV": -1.3}}, "states_at_the_fermi_level_per_eV_per_atom": 0.38, "mean_states_per_eV_per_atom_in_ranges_from_the_fermi_level": {"−1.5 to 0 eV": 0.77, "−0.3 to 0 eV": 0.58, "0 to 0.3 eV": 0.47, "0 to 1.5 eV": 0.67}, "shares_at_the_fermi_level_percent": {"Fe 3d": 37, "Mn 3d": 23, "La 5d": 18, "P 3p": 10, "La 4f": 3, "the rest": 9}, "states_at_the_fermi_level_per_eV_per_atom_of_its_element": {"La 5d": 0.35, "La 4f": 0.053, "Mn 3d": 0.44, "Fe 3d": 0.72, "P 3p": 0.097}}, "structure": {"cell": {"a": 3.862, "c": 11.701}, "sites": [["La", "2a", 0, 0, 0], ["Mn", "2c", 0, 0.5, 0.25], ["Fe", "2d", 0, 0.5, 0.75], ["P", "4e", 0, 0, 0.3616]], "relaxed_in": "r²SCAN", "starting_structure": "a calculated one from the Open Quantum Materials Database"}, "ground_state": {"method": "r²SCAN", "program": "our DFT code", "energy_above_hull_meV_per_atom": 88, "magnetic_order": "antiferromagnetic"}, "notes_on_the_results": {"notes": ["Part of La 5d lies far down, among the s bands, which pull its lower mark down to −9.0 eV, and can pull its centre too, which comes out at −3.02 eV, so neither is given as a value.", "Within 1.5 eV of the Fermi level the density of states, per eV and atom and averaged over about 0.1 eV, is highest (1.19) at the upper end of that range. Within 1.5 eV of the Fermi level it is lowest (0.35) at +0.50 eV.", "The remaining notes are on the crystal's structure and ground state.", "In its magnetic order, a distortion strains the crystal by up to 0.8%, which is averaged out in the structure that is given."]}, "run_times": {"this_property": ["Our DFT code, r²SCAN single point with density of states (10 atoms, 7×7×7 k-mesh, 2,028-point k-mesh for the density of states, spin-polarised): 1.9 min on 16 vCPUs (AMD EPYC)."]}}